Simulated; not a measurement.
{"material": "amorphous SiO₂/largely crystalline HfO₂ with an oxide layer of 50% Dy and 50% W", "family": "dipole layers between amorphous silica and largely crystalline hafnia", "design": {"dopant": "Dy", "codopant": "W", "share": 50}, "added_cations_1e14_per_cm2": {"Dy": 3.63, "W": 3.63}, "method": "Learned potentials made this structure. NEP89 quenched the two films, and PET-MAD relaxed them, and then, with every mass set to 25 u, melted the middle of the stack at 5000 K, held it at 3200 K for 4.5 ps, cooled it to 1400 K in 9 ps and then to 100 K, and relaxed it. r²SCAN in our DFT code at 500 eV (PAW, Γ point, dipole correction) then relaxed it for up to 12 steps, towards 0.12 eV/Å. Atoms tagged 0 stayed where the potentials put them, and those tagged 2 moved as one body. The undoped stacks' and crystalline oxides' values were calculated beforehand in our DFT code, with the same PAW files. A threshold shift is the vacuum step of a blank, which is the same stack with a layer of HfO₂, less this stack's. The learned potential is poor for open 4f shells, so it melted Y in place of Dy, and only the DFT relaxation tells the two apart. There Dy is trivalent, with its 4f electrons held in the core, so their levels are left out of the gap.", "check_against_measurements": "This method missed its check: for six elements, differences between mean shifts were 0.32 V off, where 0.25 was allowed and predicting no change gives 0.44. That supports a large change's direction, and not its size. The other quantities are unchecked. Measured with Dy alone, in other stacks: about −0.25 V from a 1 nm cap, of which an unknown share reached the interface (Van Elshocht et al., Journal of Vacuum Science and Technology B 27, 209, 2009). No measured shift was compared for W.", "limits": "There is no silicon channel, gate metal or fixed charge, and the layer was put at the interface by hand. The potentials have no explicit long-range electrostatics. PET-MAD's energies favour large dipoles more than r²SCAN's do, so it probably exaggerates differences between layers. The slab's free faces can set its gap. The melt's height is fixed by an assumed volume for each oxide, which the added thickness mostly repeats.", "note": "This is one small glass. Its step scatters from glass to glass by 0.6 to 1.2 V, depending on the layer, so only the mean of many is a prediction. A state's shares are as our DFT code divides it among the atoms, and another division would give other shares.", "caution": "Some of these results are doubtful; see the notes after them.", "zero_of_the_shifts": "The blank only adds HfO₂ to HfO₂, which should shift nothing, yet its vacuum step lies 0.26 ± 0.05 V from that of the stack with no layer, for an unknown cause. So the zero of these shifts is unsure by about that much, and those from the blank were mostly more negative than the measured ones.", "threshold_shift_of_all_cells_V": {"mean": -0.297, "standard_error": 0.073, "cells": 128, "mean_from_the_stack_with_no_layer": -0.032}, "r2SCAN": {"vacuum_step_hafnia_less_silica_eV": -0.764, "slab_gap_eV": 3.479, "highest_filled_state_shares": {"O": 0.96, "Si": 0.0, "Hf": 0.04, "W": 0.0, "Dy": 0.0}, "lowest_empty_state_shares": {"O": 0.38, "Si": 0.0, "Hf": 0.06, "W": 0.54, "Dy": 0.02}, "threshold_shift_V": -0.032, "largest_force_left_eV_per_angstrom": 0.561, "dopants": {"Dy": {"effective_coordination_number": 6.09, "oxygen_bond_angstrom": 2.293, "share_of_its_oxygens_on_Si": 0.05, "share_of_its_oxygens_on_Hf": 0.59}, "W": {"effective_coordination_number": 4.37, "oxygen_bond_angstrom": 1.812, "share_of_its_oxygens_on_Si": 0.0, "share_of_its_oxygens_on_Hf": 0.5}}, "Si_O_Si_bridges": 48, "oxygens_on_one_Si": 1, "O_O_bonds": 0}, "structure_from_the_learned_potentials": {"cell_angstrom": [10.5, 10.5, 30.0], "elements": "O Si O O Si O O O Si O O O Si Si O O Si O O Si Si Si O O O O O O O Si Si O O Si O Si Si O Si O O O O O O O Si O O Si O Si O Si O Si O O O Si O O O Si O O Si Si O O O O O O Hf O O Hf O Hf O Hf O O Hf O O O O O O Hf O O Hf Hf O O Hf O Hf O O O O O O Hf Hf Hf O Hf O Hf Hf O Hf O O O O Hf O O O Hf Hf O O Hf O O O Hf O O Hf O O O Hf O O O W Dy O O O O O W Dy O O O O W O O O O O O W O O Dy Dy O", "tags": "11101001111001111000000001101101110011010000100011111010011010010000101122212222121121212211212111112211211111222112112211221221122212111222122111111111111111111111111111", "positions_angstrom": [[0.51, 8.733, 12.151], [9.92, 9.861, 11.842], [6.001, 6.206, 9.106], [5.727, 4.44, 7.327], [3.706, 8.249, 11.639], [9.86, 3.636, 5.927], [4.069, 10.345, 7.666], [7.821, 7.879, 10.647], [0.826, 1.9, 11.845], [6.789, 3.815, 9.658], [0.53, 8.03, 14.747], [3.89, 1.062, 5.323], [5.192, 7.603, 6.111], [6.145, 0.919, 10.932], [0.872, 4.755, 9.973], [3.221, 5.736, 9.119], [1.622, 5.998, 9.224], [2.062, 2.992, 5.676], [9.553, 6.292, 6.085], [6.739, 4.906, 8.484], [4.602, 10.347, 6.12], [10.162, 10.208, 6.553], [0.714, 2.523, 7.863], [4.682, 3.587, 5.239], [3.867, 2.398, 7.582], [8.65, 9.399, 12.719], [2.327, 1.578, 12.287], [0.279, 1.008, 5.756], [8.89, 2.269, 9.131], [8.549, 8.699, 9.399], [3.622, 2.554, 5.962], [1.238, 7.32, 10.091], [4.845, 1.255, 11.84], [7.339, 8.672, 12.013], [6.201, 0.14, 6.288], [4.479, 6.776, 8.955], [1.072, 7.308, 11.701], [0.626, 1.628, 10.267], [4.22, 1.172, 8.608], [3.165, 1.223, 9.811], [7.399, 4.626, 5.351], [4.439, 8.884, 5.413], [8.222, 4.952, 7.798], [5.248, 6.187, 5.317], [5.683, 1.1, 9.366], [1.017, 6.368, 7.793], [5.783, 4.693, 5.734], [9.318, 7.638, 8.421], [0.107, 6.052, 12.118], [10.476, 4.619, 11.332], [3.065, 9.716, 11.42], [3.371, 0.793, 11.365], [10.318, 0.794, 12.467], [8.778, 4.847, 6.252], [6.504, 9.901, 11.362], [7.301, 9.563, 6.791], [8.658, 9.953, 6.012], [0.53, 3.421, 12.269], [2.59, 7.191, 12.228], [10.303, 7.266, 7.177], [7.404, 1.896, 11.253], [10.142, 0.188, 8.107], [4.367, 7.405, 7.482], [8.046, 3.034, 10.277], [7.586, 9.566, 8.393], [0.325, 8.695, 6.523], [10.347, 1.604, 8.874], [0.586, 2.57, 6.248], [8.954, 4.167, 11.013], [6.732, 8.081, 6.388], [9.462, 9.758, 10.288], [4.324, 7.804, 10.203], [8.732, 9.406, 22.746], [5.233, 6.683, 22.946], [1.734, 8.157, 24.332], [9.212, 6.832, 16.549], [3.475, 1.761, 24.755], [10.48, 0.321, 23.225], [5.226, 4.154, 22.749], [10.48, 5.57, 23.232], [10.406, 2.789, 20.823], [5.235, 8.156, 24.336], [3.366, 0.078, 21.127], [3.517, 3.686, 14.925], [6.981, 0.319, 23.233], [1.001, 2.157, 15.361], [6.979, 1.759, 24.76], [6.082, 3.647, 18.937], [10.483, 9.452, 24.699], [1.731, 6.682, 22.944], [6.967, 10.496, 21.142], [8.647, 4.118, 20.555], [1.73, 1.433, 22.94], [8.467, 5.107, 18.546], [8.727, 2.906, 24.336], [1.805, 9.083, 20.67], [0.264, 7.95, 20.249], [1.459, 4.949, 18.724], [5.297, 8.049, 14.664], [8.358, 7.635, 18.797], [1.727, 2.905, 24.333], [6.986, 9.452, 24.709], [3.275, 2.837, 20.592], [3.617, 1.848, 17.33], [3.482, 7.013, 24.755], [4.704, 10.149, 18.492], [1.702, 10.397, 19.164], [3.23, 1.262, 19.244], [10.469, 1.168, 19.534], [5.25, 3.458, 20.76], [10.479, 1.758, 24.756], [3.481, 5.57, 23.23], [8.732, 6.683, 22.945], [5.131, 9.702, 20.54], [5.224, 0.739, 16.829], [8.73, 1.436, 22.943], [1.535, 3.954, 20.449], [6.919, 5.144, 16.493], [3.485, 9.455, 24.707], [10.484, 7.01, 24.76], [1.526, 2.448, 18.858], [7.434, 3.44, 17.461], [5.238, 9.403, 22.75], [5.231, 1.432, 22.946], [6.426, 8.13, 20.655], [8.734, 8.156, 24.333], [6.98, 5.568, 23.234], [10.334, 5.318, 20.954], [3.85, 5.274, 20.975], [3.48, 0.319, 23.23], [6.97, 4.201, 24.71], [1.737, 9.404, 22.746], [5.899, 6.674, 18.394], [5.227, 2.907, 24.335], [8.75, 2.661, 19.008], [0.144, 10.473, 21.165], [5.238, 6.615, 20.268], [8.721, 4.155, 22.752], [6.985, 7.009, 24.761], [1.727, 4.154, 22.75], [7.253, 1.363, 19.654], [10.473, 4.201, 24.706], [3.476, 4.204, 24.707], [1.473, 5.516, 15.82], [1.703, 7.268, 15.843], [2.142, 3.597, 16.909], [6.924, 7.882, 16.12], [7.054, 7.841, 13.391], [5.22, 5.933, 14.68], [8.849, 2.806, 16.033], [1.372, 7.789, 17.494], [4.891, 4.455, 15.682], [8.816, 8.318, 14.877], [10.349, 0.834, 17.456], [4.053, 4.866, 17.179], [4.747, 8.374, 12.816], [6.8, 5.349, 21.046], [7.517, 6.7, 17.452], [3.372, 7.767, 15.427], [5.216, 1.447, 20.033], [3.728, 8.092, 20.411], [5.893, 2.89, 15.982], [8.769, 0.06, 19.348], [6.946, 1.309, 17.622], [9.971, 1.422, 15.867], [7.204, 2.747, 21.156], [9.287, 10.458, 15.082], [10.424, 6.478, 18.686], [8.654, 8.848, 20.625], [5.289, 9.928, 15.384]]}, "structure_after_r2SCAN": {"cell_angstrom": [10.5, 10.5, 30.0], "elements": "O Si O O Si O O O Si O O O Si Si O O Si O O Si Si Si O O O O O O O Si Si O O Si O Si Si O Si O O O O O O O Si O O Si O Si O Si O Si O O O Si O O O Si O O Si Si O O O O O O Hf O O Hf O Hf O Hf O O Hf O O O O O O Hf O O Hf Hf O O Hf O Hf O O O O O O Hf Hf Hf O Hf O Hf Hf O Hf O O O O Hf O O O Hf Hf O O Hf O O O Hf O O Hf O O O Hf O O O W Dy O O O O O W Dy O O O O W O O O O O O W O O Dy Dy O", "tags": "11101001111001111000000001101101110011010000100011111010011010010000101122212222121121212211212111112211211111222112112211221221122212111222122111111111111111111111111111", "positions_angstrom": [[0.27, 8.556, 12.301], [9.725, 9.764, 11.923], [5.982, 6.188, 9.124], [5.727, 4.44, 7.327], [3.914, 8.218, 11.628], [9.86, 3.636, 5.927], [4.069, 10.345, 7.666], [7.737, 7.832, 10.549], [0.811, 1.792, 11.853], [6.8, 3.823, 9.664], [1.046, 7.083, 14.386], [3.89, 1.062, 5.323], [5.192, 7.603, 6.111], [6.177, 0.907, 10.878], [0.905, 4.724, 9.975], [3.218, 5.745, 9.137], [1.615, 6.006, 9.244], [2.062, 2.992, 5.676], [9.553, 6.292, 6.085], [6.739, 4.906, 8.484], [4.602, 10.347, 6.12], [10.162, 10.208, 6.553], [0.714, 2.523, 7.863], [4.682, 3.587, 5.239], [3.867, 2.398, 7.582], [8.328, 9.462, 12.663], [2.328, 1.526, 12.265], [0.279, 1.008, 5.756], [8.903, 2.301, 9.087], [8.528, 8.682, 9.401], [3.622, 2.554, 5.962], [1.25, 7.286, 10.185], [4.923, 1.386, 11.806], [7.112, 8.498, 11.939], [6.201, 0.14, 6.288], [4.479, 6.776, 8.955], [1.137, 7.276, 11.807], [0.599, 1.569, 10.274], [4.22, 1.172, 8.608], [3.192, 1.068, 9.842], [7.399, 4.626, 5.351], [4.439, 8.884, 5.413], [8.222, 4.952, 7.798], [5.248, 6.187, 5.317], [5.696, 1.173, 9.32], [1.017, 6.368, 7.793], [5.783, 4.693, 5.734], [9.318, 7.638, 8.421], [0.2, 5.951, 12.161], [10.517, 4.547, 11.331], [3.366, 9.723, 11.753], [3.469, 0.8, 11.429], [10.318, 0.677, 12.51], [8.778, 4.847, 6.252], [6.39, 9.846, 11.207], [7.301, 9.563, 6.791], [8.658, 9.953, 6.012], [0.508, 3.319, 12.267], [2.713, 7.28, 12.25], [10.303, 7.266, 7.177], [7.469, 1.848, 11.204], [10.142, 0.188, 8.107], [4.367, 7.405, 7.482], [8.063, 3.03, 10.258], [7.586, 9.566, 8.393], [0.325, 8.695, 6.523], [10.347, 1.604, 8.874], [0.586, 2.57, 6.248], [8.981, 4.154, 10.998], [6.732, 8.081, 6.388], [9.467, 9.687, 10.318], [4.257, 7.905, 10.084], [9.289, 8.477, 22.423], [5.79, 5.754, 22.622], [2.29, 7.229, 24.008], [9.719, 5.981, 16.125], [4.032, 0.833, 24.432], [11.036, -0.608, 22.902], [5.783, 3.225, 22.426], [11.036, 4.641, 22.909], [10.959, 1.887, 20.521], [5.792, 7.228, 24.012], [3.922, -0.834, 20.799], [4.086, 2.834, 14.59], [7.538, -0.61, 22.909], [1.567, 1.352, 15.093], [7.535, 0.83, 24.437], [6.625, 2.782, 18.612], [11.04, 8.524, 24.375], [2.288, 5.754, 22.62], [7.532, 9.578, 20.811], [9.198, 3.226, 20.236], [2.286, 0.505, 22.616], [9.044, 4.225, 18.168], [9.284, 1.977, 24.013], [2.356, 8.18, 20.342], [0.827, 7.037, 19.924], [2.057, 4.077, 18.423], [5.843, 7.226, 14.414], [8.927, 6.744, 18.44], [2.284, 1.976, 24.009], [7.543, 8.524, 24.385], [3.832, 1.931, 20.301], [4.154, 0.996, 17.037], [4.039, 6.084, 24.432], [5.258, 9.295, 18.172], [2.251, 9.515, 18.848], [3.785, 0.372, 18.944], [11.03, 0.286, 19.232], [5.81, 2.558, 20.438], [11.036, 0.829, 24.433], [4.037, 4.641, 22.907], [9.288, 5.755, 22.621], [5.691, 8.792, 20.216], [5.763, -0.077, 16.522], [9.286, 0.507, 22.62], [2.101, 3.054, 20.141], [7.473, 4.26, 16.138], [4.042, 8.526, 24.383], [11.041, 6.082, 24.436], [2.089, 1.576, 18.568], [7.995, 2.555, 17.123], [5.795, 8.475, 22.427], [5.788, 0.503, 22.623], [6.986, 7.223, 20.302], [9.29, 7.228, 24.01], [7.537, 4.64, 22.91], [10.884, 4.415, 20.614], [4.414, 4.371, 20.65], [4.037, -0.609, 22.906], [7.527, 3.272, 24.386], [2.294, 8.476, 22.422], [6.466, 5.794, 18.042], [5.784, 1.978, 24.011], [9.295, 1.792, 18.686], [0.69, 9.546, 20.838], [5.803, 5.711, 19.919], [9.278, 3.227, 22.428], [7.541, 6.08, 24.437], [2.284, 3.225, 22.426], [7.821, 0.461, 19.331], [11.029, 3.272, 24.383], [4.032, 3.276, 24.384], [2.04, 4.646, 15.547], [2.224, 6.402, 15.523], [2.721, 2.733, 16.626], [7.436, 7.028, 15.787], [7.448, 7.276, 13.116], [5.745, 5.134, 14.379], [9.332, 1.869, 15.63], [1.862, 6.939, 17.163], [5.457, 3.603, 15.346], [9.323, 7.457, 14.432], [10.875, 0.074, 17.152], [4.624, 3.999, 16.848], [5.313, 7.957, 12.455], [7.361, 4.444, 20.72], [8.086, 5.825, 17.096], [3.871, 6.944, 15.055], [5.782, 0.558, 19.726], [4.29, 7.191, 20.063], [6.424, 2.012, 15.683], [9.338, -0.827, 19.02], [7.497, 0.433, 17.315], [10.544, 0.557, 15.524], [7.765, 1.846, 20.827], [10.024, 9.483, 14.814], [10.991, 5.579, 18.368], [9.221, 7.961, 20.29], [5.777, 9.098, 15.095]]}, "notes_on_the_results": {"known_limit": "Where our DFT code holds a lanthanide's 4f shell in the core, it uses pslibrary's PAW files with an added f projector. That projector was set by agreement with VASP, so a repeat in VASP isn't wholly independent. "}, "run_times": ["melt and quench of 2 cells with the learned potential PET-MAD, 64 runs (170 atoms): 2,054 to 5,430 s each on 4 vCPUs (AMD EPYC, Intel Xeon).", "r²SCAN relaxation in our DFT code, 128 runs (170 atoms): 115 to 960 s each on 16 vCPUs (AMD EPYC, Intel Xeon).", "HSE06 single point in our DFT code, 4 runs (170 atoms): 704 to 1,156 s each on 16 vCPUs (AMD EPYC, Intel Xeon)."]}